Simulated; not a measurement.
{"formula": "Zn2NiWO6", "space_group": "P2_1/c", "property": "altermagnetism and spin splitting", "method": {"name": "r²SCAN+U (U = 2.4 eV on Ni and 3 eV on W)", "program": "dft", "known_error": "Its classing of a given order agreed with a second analysis for all 137 antiferromagnets in our tests, so it is as sure as the calculated order and structure."}, "notes": ["In the calculated order, spins are opposed in all of the Ni–Ni pairs at 5.16 Å and in none at 5.19 Å. The real crystal's pattern can be another.", "The values leave out spin–orbit coupling.", "The remaining notes are on the crystal's structure and ground state.", "In our tests on oxides of divalent Mn or Ni, the gap in r²SCAN with a U was mostly too narrow, by up to 1.8 eV.", "r²SCAN+U can choose the wrong magnetic order, or give one to a crystal that really has none."], "structure": {"cell": {"a": 5.164, "b": 5.19, "c": 9.149, "beta": 123.45}, "sites": [["Zn", "4e", 0.2331, 0.0324, 0.7426], ["Ni", "2a", 0, 0, 0], ["W", "2d", 0.5, 0, 0.5], ["O", "4e", 0.1456, 0.0846, 0.2624], ["O", "4e", 0.236, 0.6687, 0.0545], ["O", "4e", 0.4218, 0.1869, 0.0777]], "relaxed_in": "r²SCAN+U (U = 2.4 eV on Ni and 3 eV on W)", "starting_structure": "a calculated one from the Materials Project"}, "values": {"is_altermagnet": false, "largest_spin_moment_within_a_sphere_μB": 1.69, "best_other_order_less_best_altermagnet_meV_per_magnetic_atom": -5.4}, "ground_state": {"method": "r²SCAN+U", "program": "dft", "energy_above_hull_meV_per_atom": 87, "magnetic_order": "antiferromagnetic"}, "notes_on_the_results": {"notes": ["It isn't an altermagnet, since a translation takes one spin's atoms to the other's, which makes the two spins' bands the same at every k-point. Of the orders that were searched, the best altermagnet lies 5.4 meV per Ni higher. That compares the best order of each sort on the structure and k-points of the search's rougher runs, and so leaves out what each gains by relaxing."]}}